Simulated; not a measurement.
{"formula": "CaAg", "space_group": "Cmcm", "property": "electric field gradients and quadrupole couplings", "method": {"name": "r²SCAN", "program": "dft", "known_error": "In our tests on 74 crystals, 83 quadrupole couplings of various elements lay typically 10% from the measured ones, and within 25% four times in five, though small ones can be far off."}, "notes": ["The gradients are for atoms at rest. Vzz is the tensor's principal value of largest size. A coupling is the size of eQVzz/h, for the isotope's tabulated quadrupole moment Q (Stone, IAEA, INDC(NDS)-0833, 2021)."], "caution": "Some of these results are doubtful; see the notes after them.", "values": {"sites": {"Ca": {"Vzz_1e21_V_per_m2": 0.37, "asymmetry": 0.92, "Vzz_axis": "along b (towards a neighbouring Ag)", "isotope": "43Ca", "quadrupole_coupling_size_MHz": 0.364, "highest_NQR_line_MHz": 0.071}, "Ag": {"Vzz_1e21_V_per_m2": 4.8, "asymmetry": 0.79}}}, "structure": {"cell": {"a": 4.102, "b": 11.287, "c": 4.63}, "sites": [["Ca", "4c", 0, 0.1416, 0.25], ["Ag", "4c", 0, 0.4267, 0.25]], "relaxed_in": "r²SCAN", "starting_structure": "a measured one from the Crystallography Open Database"}, "ground_state": {"method": "r²SCAN", "program": "dft", "energy_above_hull_meV_per_atom": 0, "magnetic_order": "none"}, "notes_on_the_results": {"notes": ["At Ag, a coarser mesh of k-points may change the gradient by up to a quarter, or by 0.04 × 10²¹ V/m² where it is small.", "Where the asymmetry is near 1, Vzz's sign and axis say little."]}, "run_times": {"this_property": ["r²SCAN single point with electric field gradients, 2 runs (4 atoms): 10 s (3,900 k-points) and 17 s (9,600 k-points) on 16 vCPUs (AMD EPYC)."]}}